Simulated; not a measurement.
{"formula": "BiAlRhO6", "space_group": "P-31c", "property": "magnetic ground state among collinear orders", "method": {"name": "r²SCAN", "program": "dft", "known_error": "On oxides and halides that come out as metals without a U in our tests, it told rightly whether a magnet has a net moment or is an antiferromagnet in 25 of 44, and gave moments to 32 of 38 that have no magnetic order. Its competing phases and elements may have used any of our builds. Put on one zero, their energies agreed within 0.13 meV per atom in nine of ten, but about one magnetic run in fifty ended in another state."}, "notes": ["The moments are spins alone, and a site's is that within a sphere whose radius is about 0.4 of its atom's shortest bond. That holds only a third to three quarters of a 4d or 5d ion's spin.", "The values with spin–orbit coupling rest on a further run, with no atom moved and the spins started along c. All the others leave it out.", "Without a U, r²SCAN can turn an insulating oxide or halide with moments into a metal.", "The magnetic orders were compared without spin–orbit coupling, which is strong on Rh, and can change which is lowest.", "r²SCAN can give a metal moments that are too large, or that the real one lacks, and can choose the wrong order."], "caution": "Some of these results are doubtful; see the notes after them.", "values": {"magnetic_order": "ferromagnetic", "kind_of_order_is_decided_in_this_method": true, "net_moment_μB_per_formula_unit": 1.01, "magnetisation_T": 0.12, "site_moments_μB": {"Rh": 0.45, "O": 0.07}, "spin_polarisation_at_fermi_level_percent": -95, "with_spin_orbit": {"sizes_of_spin_moments_μB": {"Rh": 0.45}, "net_spin_moment_μB_per_formula_unit": 0.99}, "without_it_on_the_same_k_points": {"sizes_of_spin_moments_μB": {"Rh": 0.46}, "net_spin_moment_μB_per_formula_unit": 1.01}, "list_of_orders": [{"order": "parallel spins", "energy_meV_per_magnetic_atom": 0}, {"order": "spins opposed in none of the Rh–Rh pairs at 5.02 Å and half at 5.39 Å", "energy_meV_per_magnetic_atom": 13.3}, {"order": "spins opposed in 2/3 of the Rh–Rh pairs at 5.02 Å and 1/3 at 5.39 Å", "energy_meV_per_magnetic_atom": 16.5}, {"order": "spins opposed in 2/3 of the Rh–Rh pairs at 5.02 Å and half at 5.39 Å", "energy_meV_per_magnetic_atom": 20}]}, "structure": {"cell": {"a": 5.016, "c": 9.085}, "sites": [["Bi", "2b", 0, 0, 0], ["Al", "2c", "1/3", "2/3", 0.25], ["Rh", "2d", "2/3", "1/3", 0.25], ["O", "12i", 0.0102, 0.3634, 0.1346]], "relaxed_in": "r²SCAN", "starting_structure": "a calculated one from the Alexandria database"}, "ground_state": {"method": "r²SCAN", "program": "dft", "energy_above_hull_meV_per_atom": 81}, "notes_on_the_results": {"notes": ["By their coarse meshes of k-points, the list's energies can be several meV off.", "The polarisation is averaged over about 0.1 eV, and is negative since it favours the minority spin.", "This is the lowest state found from nine collinear starts. The list's distances and energies, per Rh, are from rougher runs with fewer k-points, on the structure relaxed from parallel spins. With the two compared states relaxed and with the full k-points, the best other state lies 14.1 meV per Rh higher. The list leaves out further states, from +27 up.", "The Rh ions lie on a symmetry axis and, by a rough count from the net moment, may have their d level partly filled. Uniform strains that split it led to no clearly lower state, but no run started from a Jahn–Teller distortion that alternates from ion to ion. So r²SCAN could have missed a gap that needs such a distortion, or an order of the orbitals or charges."]}}